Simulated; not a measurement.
{"formula": "CaCdSn2Se4", "space_group": "P2/m", "property": "point defect", "of": {"defect": "Sb on Sn's site", "site": ["Sn", "1g", 0.5, 0, 0.5]}, "method": {"name": "r²SCAN+rVV10 supercell at one k-point, searched from several starting structures in PBEsol, corrected for its size, and set against HSE06's band edges", "program": "VASP 6.6.1, with our DFT code for the band edges and the permittivity, and pydefect 0.10.1 for the correction", "known_error": "Twenty donors' levels were 0.15 eV from measured ones on average, but the seven deeper than 0.1 eV were 0.4 off and the worst 1.4; formation energies were 0.5 eV off for Schottky and Frenkel pairs, nearly all in halides, and a like calculation of neutral oxygen vacancies was 0.8 eV off; those tests had no host whose gap r²SCAN closes."}, "notes": ["The values leave out spin–orbit coupling."], "caution": "Some of these results are doubtful; see the notes after them.", "structure": {"cell": {"a": 7.232, "b": 4.174, "c": 7.271, "beta": 109.65}, "sites": [["Ca", "1a", 0, 0, 0], ["Cd", "1e", 0.5, 0.5, 0], ["Sn", "1f", 0, 0.5, 0.5], ["Sn", "1g", 0.5, 0, 0.5], ["Se", "2m", 0.2599, 0, 0.764], ["Se", "2n", 0.2494, 0.5, 0.2411]], "relaxed_in": "r²SCAN+rVV10", "starting_structure": "a calculated one from the Alexandria database"}, "values": {"host_band_gap_eV": 0.27, "stable_charges": [1, 0], "transition_levels": [{"charges": "+1/0", "above_valence_band_eV": 0.27, "below_conduction_band_eV": 0.0, "kind": "shallow donor"}], "formation_energy_with_fermi_level_at_valence_band_top_eV": {"+1": 0.1, "0": 0.37}, "formation_energy_with_fermi_level_in_mid_gap_eV": 0.23, "growth_for_these_energies": {"favours_the_defect": "most", "chemical_potentials_from_elements_at_0_K_eV": {"Sb": 0.0, "Sn": -0.47}, "in_equilibrium_with": ["the phases into which the crystal would decompose, in its place", "elemental Sb", "solid SnSe from the Materials Project", "solid Sb₂Se₃ from the Materials Project"]}}, "ground_state": {"method": "r²SCAN+rVV10", "program": "our DFT code", "energy_above_hull_meV_per_atom": 81, "magnetic_order": "none"}, "notes_on_the_results": {"notes": ["Charges from +1 to −1 were calculated, in a supercell of 48 atoms whose images lie 11.0 Å apart. There, at one mean-value k-point, away from Γ, VASP relaxed twelve defect structures with PBEsol, and then, with r²SCAN+rVV10, the best at each charge that the defect held. A relaxation stops, often at its first step in the second functional, once it is predicted to gain under 4 meV more in the first or 8 meV in the second, and that gain is counted. One that runs out of steps may have up to 50 meV left. The size correction (after Kumagai and Oba) uses a static permittivity of 91 to 124 by axis, from our DFT code's perturbation theory with r²SCAN. That functional gives this crystal next to no gap, so the permittivity is a rough one, from a coarse k-mesh that avoids the points of high symmetry, and with the response to a field in HSE06. Of two sites it is on the one that is lowest at a charge of +1, by 0.05 eV in PBEsol. Its other charges were started only there, and on another site its levels may differ.", "Aligned by the mean electrostatic potential, HSE06's valence-band top lies 0.16 eV below r²SCAN+rVV10's, and its conduction-band bottom 0.14 eV above r²SCAN+rVV10's, whose bands overlap by 0.03 eV with the supercell's settings. Since its bands meet or nearly do, r²SCAN+rVV10's edges needn't be the same states as HSE06's, so whatever rests on them is rough. Unless it is said below, a deep level stays put while those edges move, so its depth changes by that edge's shift.", "The level (+1/0) is shallow: no deeper state of its electron was found by a search that began in PBEsol, and a hydrogen-like model with a calculated band mass of 0.19 free-electron masses binds it by under 0.01 eV.", "At a charge of +1, it has 6 Se at 2.89 Å, where Sn had 6 Se at 2.98 Å.", "These energies put the crystal 81 meV per atom above its competing phases of other formulas, so it is taken as level with them, which narrows the chemical potentials' range or fixes them.", "With the Fermi level at the valence-band top, the formation energy is 1.70 eV at a charge of −1. By these runs that charge is never stable, and in a larger cell the defect may not keep it.", "No growth is in equilibrium with so unstable a crystal. Its own atoms' chemical potentials are on average 0.08 eV higher than those that are used, and one element's may be many times that, which would shift the formation energies, but not the levels.", "With so narrow a gap in r²SCAN the bands are far from parabolic, so the band mass is rough, and so is a shallow level's depth. Only the nearest neighbours are listed, so longer bonds may be left out.", "The remaining notes are on the crystal's structure and ground state.", "The ground state's bands, in r²SCAN+rVV10, touch or overlap only slightly, and that functional can close a real gap."]}, "run_times": {"this_property": ["Our DFT code, r²SCAN single point, 2 runs (8 atoms): 12 s (48 k-points) and 30 s (200 k-points) on 4 vCPUs (Intel Xeon).", "Our DFT code, r²SCAN single point with band energies, 2 runs (8 atoms, 120 k-points): 12 s (bands at 193 k-points) and 49 s (bands at 951 k-points) on 16 vCPUs.", "Our DFT code, r²SCAN single point with band energies, 2 runs (8 atoms): 22 s (120 k-points, bands at 10 k-points) and 24 s (96 k-points, bands at 4 k-points) on 4 vCPUs (Intel Xeon).", "Our DFT code, HSE06 single point with band energies, 2 runs (8 atoms, 80 k-points): 1.9 min (bands at 2 k-points) and 3.8 min (bands at 5 k-points) on 16 vCPUs.", "Our DFT code, r²SCAN DFPT permittivity and Born charges with their ground state (8 atoms, 48 k-points): 2.9 min on 16 vCPUs (Intel Xeon).", "Our DFT code, HSE06 DFPT permittivity and Born charges with their ground state (8 atoms, 48 k-points): 14 min on 32 vCPUs (Intel Xeon).", "Our DFT code, r²SCAN DFPT Γ-point phonons with their ground state (8 atoms, 48 k-points): 8.3 min on 16 vCPUs (Intel Xeon).", "pydefect, finite-size charge corrections, 12 runs: 2 to 3 s each on 4 vCPUs, summing to 30 s.", "Its runs, timed or not, include those on the perfect crystal, and any on an element, but not those behind its hull of competing phases."]}}